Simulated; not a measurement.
{"formula": "AgInSnSe4", "space_group": "Imma", "property": "electric field gradients and quadrupole couplings", "method": {"name": "r²SCAN+rVV10", "program": "dft", "known_error": "In our tests on 74 crystals, 83 quadrupole couplings of various elements lay typically 10% from the measured ones, and within 25% four times in five, though small ones can be far off."}, "notes": ["The gradients are for atoms at rest. Vzz is the tensor's principal value of largest size. A coupling is the size of eQVzz/h, for the isotope's tabulated quadrupole moment Q (Stone, IAEA, INDC(NDS)-0833, 2021). A site's number counts its element's sites in the structure's order.", "Spin–orbit coupling is left out, which can move the gradients at and beside In and Sn. In our tests it moved some heavy elements' by next to nothing, and Bi's in Bi₂Se₃ by over half.", "The remaining notes are on the crystal's structure and ground state.", "r²SCAN+rVV10 puts Cu's and Ag's filled d levels too high, so such a compound's gap is typically 0.6 to 1.1 eV too narrow, and can close."], "structure": {"cell": {"a": 7.981, "b": 8.007, "c": 11.278}, "sites": [["Ag", "4e", 0, 0.25, 0.6331], ["In", "4c", 0.25, 0.25, 0.25], ["Sn", "4a", 0, 0, 0], ["Se", "8h", 0, 0.0168, 0.2386], ["Se", "8i", 0.2349, 0.25, 0.004]], "relaxed_in": "r²SCAN+rVV10", "starting_structure": "a calculated one from the Alexandria database"}, "values": {"sites": {"Ag": {"Vzz_1e21_V_per_m2": -0.27, "asymmetry": 0.23}, "In": {"Vzz_1e21_V_per_m2": 2.89, "asymmetry": 0.65, "Vzz_axis": "at 80° to its shortest bond (to Se)", "isotope": "115In", "quadrupole_coupling_size_MHz": 53.9, "highest_NQR_line_MHz": 8.67}, "Sn": {"Vzz_1e21_V_per_m2": -3.53, "asymmetry": 0.42}, "Se1": {"Vzz_1e21_V_per_m2": 12.5, "asymmetry": 0.15}, "Se2": {"Vzz_1e21_V_per_m2": -10.8, "asymmetry": 0.73}}}, "ground_state": {"method": "r²SCAN+rVV10", "program": "dft", "energy_above_hull_meV_per_atom": 0, "magnetic_order": "none"}, "notes_on_the_results": {"notes": ["By Löwdin's projections, In's p orbital along the axis of Vzz holds 0.53 electrons, and the two across it 0.55 each on average. These counts move charge from anions to cations, so they compare only between sites with like neighbours, and to about 0.03 electron. In our tests an imbalance of under 0.2 electron followed the gradient poorly."]}, "run_times": {"this_property": ["r²SCAN+rVV10 single point with electric field gradients (14 atoms, 5×5×5 k-mesh): 24 s on 4 vCPUs (AMD EPYC).", "r²SCAN+rVV10 single point (14 atoms, 5×5×5 k-mesh): 36 s on 4 vCPUs (AMD EPYC).", "Together these used 4.0 vCPU-minutes."]}}